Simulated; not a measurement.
{"what": "Modifying a surface, as before an etch: added HCl, on a rearranged form of hydroxylated β-Ga₂O₃(010), with terminal OH and bridging OH", "coverage": "1 HCl molecule in the cell, which is 0.7 per nm², or 1/2 for each (1×1) cell of the unreconstructed face", "series": "The coverage changes, through 1, 2, 4, 6 and 8 in the cell.", "method": "Plane-wave PAW DFT in our DFT code, with a smooth cutoff centred on 570 eV, a Γ-centred 2×2 mesh, a dipole correction, and Gaussian smearing of 0.02 eV, extrapolated to zero. Slabs and gases were relaxed in r²SCAN+rVV10. RPBE, rev-vdW-DF2 and HSE06 are single points on the r²SCAN+rVV10 structures and lattice, and of those only rev-vdW-DF2 has dispersion. The cell keeps the untreated lattice, so a modified layer can be strained. Energies have no zero-point, thermal or spin–orbit terms, and none is a barrier. Each slab's energy had a search for lower electronic states, spin-polarised ones included (a lighter one in HSE06). Each gas is the lowest of a few shapes, in each functional's own lowest spin, which needn't be the measured ground state.", "starting_surface": "Ga₄₈H₃₂O₈₈, over 137.4 Å². The slab was cut from the bulk crystal, with 6 planes, of which the lowest 2 are held. Water was split on it, at places that were sought with the learned potential PET-MAD and ranked in r²SCAN+rVV10. Its back has the same ending, which is held too. All that, and any count in its name, describes the surface as it was first made. A further search with nothing added, on learned potentials and then in DFT, found a rearranged form, which is the start here. Its energy against the first, in eV a cell, is -0.88 in r²SCAN+rVV10, +0.19 in RPBE and -0.45 in rev-vdW-DF2. Back bonds broken: 10 Ga–O. New ones: 11 Ga–O. It has 6 fewer OH and 3 more H₂O. Atoms other than H, N, O, S and halogens that lie over 1.2 Å from the first places that they best match: 7 Ga (up to 1.9 Å). A real surface needn't have this form.", "search": "Basin hopping with short anneals, on the learned potentials PET-MAD-XS and PET-MAD-S (1.6), which have no spin, tried 4,303 structures, with the added atoms on the surface, in its bonds and beneath it. The lowest from a search that began on the surface as it was first made was a start and a candidate too. The lowest structures with other added elements were also tried here, first on a learned potential. The surface's own atoms could move, but none was added or lost. A structure didn't count if a molecule had come off (but for a hydride that hydrogen bonds hold), if two like added atoms had bonded, if one lay among the held atoms, or if it stood over 6 Å above the starting top. DFT calculated 17 of them and relaxed 14, with PET-MAD-S choosing the optimiser's steps. The lowest in this cell needn't be the real surface's form, nor one that it can reach.", "known_errors": "This surface's values haven't been checked against measurements. On elemental metals, r²SCAN+rVV10 overbound 14 measured adatoms by a mean 12% of their bonds (0.41 eV), and RPBE erred by 5%. Against nine measured enthalpies of reactions among main-group gases, the bare electronic energies were off by a mean 2% (0.16 eV) in r²SCAN+rVV10, 8% in RPBE, 5% in rev-vdW-DF2 and 2% in HSE06. Against four of tungsten's fluorides, which also lack spin–orbit coupling, r²SCAN+rVV10 overbound by a mean 7% (0.9 eV). Removal energies haven't been checked against measurements, and aren't etch rates. They can jump by several eV between coverages, with how well the hole heals. Of about 1,600 whose remaining atoms another calculation also reached, a fifth were over 10% lower with the rest in its lowest known form. RPBE's removal energies can be far below the others'. In one test each on Si, TiN and HfO₂, relaxing the slabs in RPBE at its own volume raised them by 1, 5 and 19% (up to 0.65 eV), which closed under a fifth of that difference. A second search, twice as hard and from another seed, ended over 0.05 eV a cell above or below the first in 3 of 78 plain overlayers, and in 33 of 76 rebuilt layers. Those 33 differed by a median 3% of the mean reaction energy (0.04 eV), and four by over 10%. On the same structures and one k-point, VASP differed from our DFT code by a mean 0.7% in both 173 reaction energies (0.01 eV) and 100 removal energies (0.03 eV).", "lowest_structure_in_r²SCAN+rVV10": "The added atoms lie on the surface, and break none of its back bonds. Still whole: 0 of the 1 HCl.", "reaction_energies_eV (negative is downhill)": [{"reaction": "HCl(g) → HCl(surface, split or whole)", "mean_from_the_starting_surface": {"r²SCAN+rVV10": -1.42, "RPBE": -0.62, "rev-vdW-DF2": -1.21, "HSE06": -1.07}, "methods_on_its_sign": "they agree"}], "taking_off_an_atom": {"about": "The energy to take one atom of the surface into the gas, alone or with ligands from within 5 Å. PET-MAD-S ranked up to 12 unlike atoms that have enough within that reach, mostly with only their own and the nearest others, and DFT relaxed what the easiest of those left behind. That had no further search, so each value is an upper bound on its reaction's energy in this cell. A lone atom was taken from a modified site. Bonds and moves are net changes, since a like atom can drop into the hole. Only these products were tried.", "from_this_surface": [{"leaves_as": "H₂O(g)", "its_unpaired_electrons_in_r²SCAN+rVV10": 0, "energy_eV": {"r²SCAN+rVV10": 1.16, "RPBE": 0.26, "rev-vdW-DF2": 1.0, "HSE06": 0.73}, "methods_on_the_sign": "they agree", "bonds_cut": {"Ga–O": 1}, "its_ligands": "It had 2 of its 2 ligands already.", "atoms_tried": 12, "largest_move_of_the_rest_Å": 1.52, "with_the_rest_in_its_lowest_known_form": {"about": "Another calculation reached a lower structure of the remaining atoms, as the surface with OH replaced by Cl (1 in the cell). Getting there from this one may take several hops, which weren't calculated.", "energy_eV": {"r²SCAN+rVV10": 0.95, "RPBE": 0.2, "rev-vdW-DF2": 0.81, "HSE06": 0.6}}}]}, "the_modified_layer": {"about": "All in r²SCAN+rVV10, as means over each group. For the surface's own atoms, two numbers are the values before and after the modification. Bonds are judged by distance. A back bond joins two of the starting surface's atoms, other than H and terminal groups, and counts as broken once it's 25% longer or another atom has gone into it. ICOHP (more negative for a stronger covalent bond, and not a bond energy) and the bond order ICOBI come from our DFT code's own, still provisional projection, and compare only between bonds of the same elements. Bader's charges are left out where their basins are in doubt. Löwdin's depend on the projection, and show only trends.", "added_atoms": [{"atoms": "1 Cl, bonded to 1 Ga", "height_over_those_Å": 1.87, "Bader_charge_e": -0.69, "Löwdin_charge_e": -0.38, "Cl–Ga": {"length_Å": 2.382, "ICOHP_eV": -4.59, "ICOBI": 0.55}}, {"atoms": "1 H, bonded to 1 O", "height_over_those_Å": 0.74, "Bader_charge_e": 0.61, "Löwdin_charge_e": 0.36, "H–O": {"length_Å": 0.997, "ICOHP_eV": -8.67, "ICOBI": 0.7}}], "lowest_and_highest_added_atom_over_the_starting_top_Å": [-1.41, -0.22], "mean_distance_to_the_nearest_like_added_atom_Å": {"Cl": 11.59, "H": 11.59}, "the_surface's_atoms": [{"atoms": "1 Ga, bonded to 1 Cl of the added atoms", "rise_Å": 0.25, "Bader_charge_e": [1.99, 1.99], "change_of_Löwdin_charge_e": -0.11, "back_bonds_an_atom": {"before": 4.0, "kept": 4.0}, "kept_back_bonds": {"to": "O", "length_Å": [1.915, 1.986], "ICOHP_eV": [-5.21, -4.43], "ICOBI": [0.533, 0.441]}}, {"atoms": "1 O, bonded to 1 H of the added atoms", "rise_Å": 0.07, "Bader_charge_e": [-1.33, -1.3], "change_of_Löwdin_charge_e": 0.1, "back_bonds_an_atom": {"before": 3.0, "kept": 3.0}, "kept_back_bonds": {"to": "Ga", "length_Å": [1.905, 2.069], "ICOHP_eV": [-5.47, -3.6], "ICOBI": [0.55, 0.364]}}], "broken_back_bonds_in_the_cell": 0}, "levels_eV": {"about": "The edges are the highest filled and lowest empty levels on the mesh, from the vacuum over the top face. The whole slab's are often states of its untreated back, so the upper half's take only levels with a third or more of their weight above about the starting slab's middle, and can jump by 1 eV or more as a level crosses that share. They are a thin slab's, which may be surface states, and aren't the bulk's ionisation energy or electron affinity.", "edges": {"r²SCAN+rVV10": {"before": {"whole_slab": [-6.31, -2.84], "upper_half": [-6.39, -2.84]}, "after": {"whole_slab": [-6.65, -3.14], "upper_half": [-6.67, -3.14]}}, "HSE06": {"before": {"whole_slab": [-7.13, -2.46], "upper_half": [-7.17, -2.46]}, "after": {"whole_slab": [-7.47, -2.77], "upper_half": [-7.47, -2.77]}}}, "rise_of_the_vacuum_level_over_the_held_atoms'_potential": {"r²SCAN+rVV10": 0.36, "RPBE": 0.36, "rev-vdW-DF2": 0.34, "HSE06": 0.38}}, "other_structures": {"others_that_r²SCAN+rVV10_relaxed_to_within_0.01_to_0.2_eV_a_cell": 5, "some_with_other_sites_or_bonds (which needn't be the next lowest)": [{"r²SCAN+rVV10_energy_above_this_one_eV_a_cell": 0.1, "added_atoms": "1 Cl bonded to 1 Ga; 1 H bonded to 1 O. Broken bonds of the surface's own: 1. New ones: 1."}]}, "structure": {"about": "Relaxed in r²SCAN+rVV10, in Cartesian Å, and without its 104 deepest atoms.", "cell": [[11.595, 0.0, 0.0], [-2.913, 11.854, 0.0], [0.0, 0.0, 31.0]], "added": ["Cl 1.35 8.15 13.56", "H 2.39 9.41 12.36"], "others": ["H 9.95 3.97 13.78", "H 1.40 11.07 13.55", "H 7.23 0.69 13.55", "H 7.19 11.12 13.53", "H 1.48 0.69 13.50", "H 3.90 7.28 13.20", "H 4.88 4.52 13.11", "O 10.11 0.08 13.01", "O 4.28 11.76 13.00", "O -1.51 11.73 13.00", "O -1.65 8.01 12.99", "O 1.40 11.84 12.97", "O 4.78 7.63 12.97", "O 4.01 4.15 12.93", "H -2.13 8.85 12.87", "O 10.03 4.25 12.87", "H 9.28 7.31 12.68", "H 3.48 4.96 12.44", "H -0.45 5.47 12.36", "H 5.47 6.51 12.25", "H 1.89 5.95 12.10", "H 8.94 5.43 12.09", "H 7.02 5.94 11.96", "O 6.02 5.71 11.86", "O 8.45 6.24 11.85", "O 2.82 5.99 11.79", "Ga 5.76 0.08 11.73", "Ga 11.55 0.05 11.72", "O 0.07 5.99 11.70", "Ga 8.66 0.00 11.70", "Ga -0.08 11.74 11.69", "Ga -0.11 7.99 11.69", "O 2.92 9.81 11.62", "Ga 4.59 8.82 11.61", "Ga 10.02 2.92 11.58", "O 5.78 1.99 11.58", "O 8.54 1.89 11.56", "O -0.02 1.95 11.55", "O 2.74 1.82 11.54", "O 5.94 9.98 11.54", "O 8.66 9.93 11.53", "Ga 4.18 2.87 11.51", "O 0.08 9.86 11.41", "H -2.08 9.72 11.12", "O 7.19 0.03 10.31", "O 1.45 11.79 10.29", "O 7.20 11.81 10.27", "O 1.43 0.03 10.27", "Ga 7.17 2.11 10.21", "Ga 1.36 2.07 10.20", "O 1.28 7.89 10.16", "Ga 2.82 6.84 10.15", "Ga 7.27 9.80 10.15", "O -1.32 7.85 10.14", "Ga 8.66 6.98 10.13", "Ga 5.88 4.97 10.10", "Ga 0.08 4.97 10.10", "O 10.10 4.03 10.09", "O 4.31 4.03 10.08", "O 4.36 7.83 10.07", "Ga 1.45 9.83 10.07", "O 7.39 3.98 10.04", "O 1.58 3.95 10.03", "O 7.09 7.92 10.01"]}, "run_times": ["r²SCAN+rVV10 relaxation of the starting surface in our DFT code, with other functionals' single points, 2 runs (168 atoms): 1,103 to 1,606 s each on 16 vCPUs (AMD EPYC, Intel Xeon Platinum 8488C).", "r²SCAN+rVV10 relaxations of a gas in our DFT code, with other functionals' single points, 2 runs (2 to 3 atoms): 291 to 800 s each on 8 vCPUs (AMD EPYC).", "relaxations with the treatment undone, on the learned potential PET-MAD-S (1.6): 54 s on 16 vCPUs (AMD EPYC 9755).", "HSE06 single points in our DFT code, from r²SCAN+rVV10's states, 2 runs (168 to 170 atoms): 64 to 90 s each on one H100.", "basin hopping on the learned potentials PET-MAD-XS and PET-MAD-S (1.6), 2 runs (170 atoms): 2,540 to 3,714 s each on 16 vCPUs (AMD EPYC, Intel Xeon).", "r²SCAN+rVV10 relaxations of a coverage's candidates in our DFT code, with other functionals' single points (170 atoms): 4,848 s on 16 vCPUs (Intel Xeon 6975P-C).", "relaxations with a learned potential, and not DFT, 2 runs (170 atoms): 2 s each on one shared H100.", "r²SCAN+rVV10 relaxations of the surfaces that products leave behind, in our DFT code, with other functionals' single points (167 atoms): 1,569 s on 16 vCPUs (AMD EPYC 9755)."]}